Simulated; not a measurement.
{"formula": "Rb3TlCe2Se6", "space_group": "C2/m", "property": "Bader charges", "method": {"name": "r²SCAN+rVV10, with Bader's analysis of the density", "program": "our DFT code", "known_error": "In our tests on over 100 crystals, our DFT code's and VASP's mean charges of an element differed by 0.01 e in the median, and by about 0.3 e at most, in perchlorates, where our DFT code's match a calculation with all the electrons."}, "notes": ["A Bader charge is not an oxidation state: in a salt it's usually smaller, and in an alloy it also counts how the atoms share the space.", "Our own script averages the atoms' charges, and gives any maximum of the density on a bond between two like atoms of a non-metal or metalloid to those atoms.", "The values leave out spin–orbit coupling.", "The remaining notes are on the crystal's structure and ground state.", "r²SCAN leaves the 4f electron of trivalent Ce at the Fermi level, which can make an insulator a metal. A partly filled 4f shell has several states in r²SCAN, and a calculation can end in one that is up to 0.1 eV per atom above the lowest.", "Without spin–orbit coupling, a narrow gap in r²SCAN+rVV10 of a compound of Sb, Te, Hg or Tl can be too wide as well as too narrow."], "caution": "The crystal's structure or ground state is in some doubt; see the notes after the results.", "values": {"mean_charges_e": {"Rb": 0.79, "Tl": 0.5, "Ce": 1.86, "Se": -1.1}, "mean_basin_volumes_Å3": {"Rb": 29.0, "Tl": 30.8, "Ce": 20.1, "Se": 38.7}}, "structure": {"cell": {"a": 7.648, "b": 13.169, "c": 8.158, "beta": 107.95}, "sites": [["Rb", "2a", 0, 0, 0], ["Rb", "4g", 0, 0.3482, 0], ["Tl", "2d", 0, 0.5, 0.5], ["Ce", "4h", 0, 0.1683, 0.5], ["Se", "4i", 0.1985, 0, 0.6962], ["Se", "8j", 0.2465, 0.1847, 0.2959]], "relaxed_in": "r²SCAN+rVV10", "starting_structure": "a calculated one from the Alexandria database"}, "ground_state": {"method": "r²SCAN+rVV10", "program": "our DFT code", "energy_above_hull_meV_per_atom": 27, "magnetic_order": "none"}, "notes_on_the_results": {"notes": ["The remaining notes are on the crystal's structure and ground state.", "Its Ce comes out tetravalent, with no moment, which is doubtful in a compound without N, O, F or Cl: in our tests Ce was trivalent in all 30 such compounds that had a gap and a measured structure, though most of their formulas ask for that. So the real crystal, if it exists, may have moments on Ce, and then a narrower gap or none, whatever the method's usual error."]}, "run_times": {"this_property": ["Our DFT code, r²SCAN+rVV10 single point with Bader charges (12 atoms, 96 k-points): 42 s on 16 vCPUs (Intel Xeon)."]}}